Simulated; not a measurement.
{"formula": "ThNi2Si2", "space_group": "I4/mmm", "property": "orbital make-up of the electronic states", "method": {"name": "r²SCAN, with Löwdin's projections of the states", "program": "our DFT code", "known_error": "In our tests on 61 crystals, our DFT code and VASP agreed within 0.05 eV on a centre and 1 point on a share nine times in ten, but another choice of orbitals often changes a share by 10 to 60% of itself, and typically moves a centre by 0.1 eV, or by 0.3 for an early metal's d and 0.7 for a metal's p."}, "notes": ["Our DFT code projects the states on free atoms' orbitals, made orthogonal by Löwdin's method, and our own script averages over energy, so counts and shares are approximate.", "A shell's centre is the mean energy of the middle 80% of its filled states, over all its element's atoms, and its marks are the means around their 10% and 90% points. Its count includes its share of the bonds, so a formally empty shell has one too.", "Energies are from the Fermi level, and states are counted down to −12 eV, or −17 for Th 6d and Si 3p. A shell may have gaps between its marks, so its centre is a mean and needn't be a level. Weight in a distant band can pull a mark far out, and the centre too.", "Densities of states are of both spins, and are converged to about 5%, except beside narrow peaks and in dips. Those at the Fermi level are averaged over about 0.1 eV, so beside a steep edge they take in its tail.", "The rest of the states lies in shells that aren't named, such as most elements' outer s, or in no orbital, as between the atoms. Most metals' empty p shells aren't projected on, so their neighbours' counts and shares take in part of that weight.", "The d shell of Th is wide enough to take in part of the neighbours' states, so its weight in the filled states and at the Fermi level can be too high.", "The f shell of Th is empty in the free atom, so its count is mixed in from other states, and its weight in the filled states and at the Fermi level depends much on the projection.", "These states are calculated without spin–orbit coupling, which would split Th 5f and Th 6d.", "The remaining notes are on the crystal's structure and ground state.", "A real form can lie above another if it is made at high pressure or temperature. DFT can also misrank two forms, as r²SCAN puts rutile above anatase, and hcp Co above bcc."], "caution": "The crystal's structure or ground state is in some doubt; see the notes after the results.", "values": {"filled_shells": {"Th 6d": {"electrons_per_atom": 3.0, "centre_eV": -3.05, "lower_mark_eV": -8.2, "upper_mark_eV": -0.4}, "Th 5f": {"electrons_per_atom": 0.5, "centre_eV": -2.17, "lower_mark_eV": -5.5, "upper_mark_eV": -0.3}, "Ni 3d": {"electrons_per_atom": 8.9, "centre_eV": -2.22, "lower_mark_eV": -3.7, "upper_mark_eV": -0.7}, "Si 3p": {"electrons_per_atom": 2.9, "centre_eV": -3.48, "lower_mark_eV": -6.2, "upper_mark_eV": -0.8}}, "states_at_the_fermi_level_per_eV_per_atom": 0.5, "mean_states_per_eV_per_atom_in_ranges_from_the_fermi_level": {"−1.5 to 0 eV": 0.79, "−0.3 to 0 eV": 0.66, "0 to 0.3 eV": 0.46, "0 to 1.5 eV": 0.34}, "shares_at_the_fermi_level_percent": {"Ni 3d": 43, "Th 6d": 20, "Si 3p": 19, "Th 5f": 8, "the rest": 9}, "states_at_the_fermi_level_per_eV_per_atom_of_its_element": {"Th 6d": 0.51, "Th 5f": 0.21, "Ni 3d": 0.54, "Si 3p": 0.24}}, "structure": {"cell": {"a": 4.074, "c": 9.499}, "sites": [["Th", "2a", 0, 0, 0], ["Ni", "4d", 0, 0.5, 0.25], ["Si", "4e", 0, 0, 0.369]], "relaxed_in": "r²SCAN", "starting_structure": "a measured one from the Crystallography Open Database"}, "ground_state": {"method": "r²SCAN", "program": "our DFT code", "energy_above_hull_meV_per_atom": 14, "magnetic_order": "none"}, "notes_on_the_results": {"notes": ["Within 1.5 eV of the Fermi level the density of states, per eV and atom and averaged over about 0.1 eV, is highest (1.49) at −0.50 eV. It stays above half of that from −0.83 to −0.23 eV. Within 1.5 eV of the Fermi level it is lowest (0.22) at +0.75 eV.", "The remaining notes are on the crystal's structure and ground state.", "The crystal lies 14 meV per atom above another structure of this formula, one built by analogy with a form of ThPt₂Si₂, in space group P4/nmm."]}, "run_times": {"this_property": ["Our DFT code, r²SCAN single point with density of states (5 atoms, 10×10×10 k-mesh, 18×18×18 k-mesh for the density of states): 35 s on 4 vCPUs (AMD EPYC)."]}}